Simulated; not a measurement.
{"formula": "HfRh5Zn4", "space_group": "P4/mmm", "property": "Bader charges", "method": {"name": "r²SCAN, with Bader's analysis of the density", "program": "our DFT code", "known_error": "In our tests on over 100 crystals, our DFT code's and VASP's mean charges of an element differed by 0.01 e in the median, and by about 0.3 e at most, in perchlorates, where our DFT code's match a calculation with all the electrons."}, "notes": ["Sites are numbered by element in the order of the structure's list, and are given only where an element's atoms differ by 0.05 e or more.", "A Bader charge is not an oxidation state: in a salt it's usually smaller, and in an alloy it also counts how the atoms share the space.", "Our own script averages the atoms' charges, and gives any maximum of the density on a bond between two like atoms of a non-metal or metalloid to those atoms.", "Electrons between the atoms, as in an electride, count as an atom's unless the density has a maximum there.", "The values leave out spin–orbit coupling."], "values": {"mean_charges_e": {"Hf": 1.68, "Rh": -0.68, "Zn": 0.43}, "charges_of_unlike_sites_e": {"Rh1": -0.47, "Rh2": -0.98, "Rh3": -0.49}, "mean_basin_volumes_Å3": {"Hf": 11.9, "Rh": 17.1, "Zn": 10.9}}, "structure": {"cell": {"a": 3.094, "c": 14.732}, "sites": [["Hf", "1a", 0, 0, 0], ["Rh", "1d", 0.5, 0.5, 0.5], ["Rh", "2h", 0.5, 0.5, 0.108], ["Rh", "2h", 0.5, 0.5, 0.304], ["Zn", "2g", 0, 0, 0.2116], ["Zn", "2g", 0, 0, 0.4032]], "relaxed_in": "r²SCAN", "starting_structure": "a calculated one from the Alexandria database"}, "ground_state": {"method": "r²SCAN", "program": "our DFT code", "energy_above_hull_meV_per_atom": 63, "magnetic_order": "none"}, "run_times": {"this_property": ["Our DFT code, r²SCAN single point with Bader charges (10 atoms, 676 k-points): 76 s on 4 vCPUs (Intel Xeon)."]}}